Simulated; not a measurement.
{"series": "Scattering at Pt2Si(112), with one point defect in a cell", "what_changes": "the defect", "about": "These values are gathered from the members' own records, and the series may have further members that aren't given here. A pair of members is compared in the methods that have both. The methods disagree on it if two put it in opposite orders, each by more than any stated margin, and it's otherwise too close to tell if one is within that margin. Signs are counted likewise. A percentage is null where the mean size is within the margin. Agreement between methods doesn't show that they're right.", "quantities": [{"quantity": "drift_lost", "methods_and_checks": ["Plane-wave PAW DFT in the DFT code gave the probabilities with which the face reflects each Bloch state at the Fermi level of a half-infinite crystal into each other one. Boltzmann's equation then gave what that costs a current along the face, with the crystal's own band velocities and one mean free path for all states. Nothing is fitted. Structures were relaxed in r²SCAN (with rVV10 under a sheet), in cells about 1 nm wide, but for steps and ordered layers. A learned potential first relaxed any defects and roughness, and annealed or melted any cover that was laid at random, which may have ordered. All methods share those structures. Faces and their endings were chosen by their geometry, and not by their energies. drift_lost is 0 for a face that keeps every electron's velocity along it, and 1 for a diffuse one, and it passes 1 where electrons are turned back. One minus it is the specularity that gives a thick film the same resistivity under Fuchs' boundary condition on this crystal's own Fermi surface. That isn't the one that the free-electron formula would fit, nor the share that keeps its wavevector. The added resistivity times the thickness is for one such face on a film that is much thicker than the mean free path, and doesn't depend on that path. Both are means over the current's directions in the face, unless one is named. A point defect's cross-section is the rise in drift_lost over the flat bare face's, times the area for each defect. The atoms are frozen. Left out are roughness on scales beyond the cell, any conduction by surface states or by a covering layer itself, collisions while an electron lingers at the face, and a thin film's own quantised bands. This method missed its lab check. The main method differed from 14 measured rises in resistivity of thin single-crystal films, of 6 elemental metals, by a factor of 1.8 on average (all too low), with a guessed roughness or cover and the other face diffuse. In the one magnet it was over fourfold too low. It differed from 12 measured effects of covering or roughening a face by a factor of 2.0 on average, and on differences between one metal's covers did hardly better than predicting none. Nearly all of those measurements are from one laboratory. No compound has a firm check. Earlier calculations of scattering at faces missed too. For adsorbates in eight small cells, a cutoff of 570 eV, a thicker slab and a denser self-consistent mesh each moved drift_lost by at most 1.5%, four times the summed k-points by at most 3% (but one bare face's by 7%), and a deeper and finer relaxation by at most 6%. Cells 1.5 times as wide moved it by at most 3% for four rough faces and by +13% for an oxidised one, and raised four lone adsorbates' cross-sections by 0 to 23%. A smearing of 0.2 eV can itself change a face's reflections. Quantum wave packets, in tight-binding models fitted to DFT, were run on wide unrelaxed films 4 to 10 nm thick, with a lifetime of 15 fs. Their rise over the bulk's resistivity was the following multiple of this model's for the same finite film: 1.07 to 1.4 for rough Cu(111) and Cu(100), 1.4 to 1.6 for rough Rh(111), 1.6 to 2.4 for rough Mo(100), 0.8 to 0.9 for flat Cu(111), 1.2 to 1.3 for flat Rh(111), and 1.6 to 1.9 for flat Mo(100). On flat Cu(100) they gave a rise of 2 to 4%, where this model gives under 0.5%."], "members": [{"member": "flat and bare", "r²SCAN": 0.789, "PBEsol": 0.78, "LAK": 0.801, "PBEsol+SOC": 0.813}, {"member": "one adsorbed C in the cell", "note": "It has one in each 137 Å².", "r²SCAN": 0.838, "PBEsol": 0.826, "LAK": 0.846, "PBEsol+SOC": 0.84}, {"member": "one adsorbed Cl in the cell", "note": "It has one in each 137 Å².", "r²SCAN": 0.835, "PBEsol": 0.83, "LAK": 0.844, "PBEsol+SOC": 0.871}, {"member": "one adsorbed F in the cell", "note": "It has one in each 137 Å².", "r²SCAN": 0.783, "PBEsol": 0.774, "LAK": 0.797, "PBEsol+SOC": 0.82}, {"member": "one adsorbed H in the cell", "note": "It has one in each 137 Å².", "r²SCAN": 0.84, "PBEsol": 0.832, "LAK": 0.851, "PBEsol+SOC": 0.872}, {"member": "one adsorbed N in the cell", "note": "It has one in each 137 Å².", "r²SCAN": 0.853, "PBEsol": 0.845, "LAK": 0.861, "PBEsol+SOC": 0.87}, {"member": "one adsorbed O in the cell", "note": "It has one in each 137 Å².", "r²SCAN": 0.805, "PBEsol": 0.799, "LAK": 0.814, "PBEsol+SOC": 0.833}], "agreement": {"margin": 0.02, "all methods": {"on_each_member's_sign": {"agree": 7, "disagree": 0}, "on_each_pair's_order": {"agree": 10, "disagree": 0, "too_close_to_tell": 11}}, "PBEsol against r²SCAN": {"on_each_member's_sign": {"agree": 7, "disagree": 0}, "on_each_pair's_order": {"agree": 13, "disagree": 0, "too_close_to_tell": 8}, "mean_difference": -0.00814, "mean_absolute_difference_as_percent_of_the_mean_size": 1.0, "mean_absolute_difference_in_changes_between_members_as_percent_of_their_mean_size": 8.1}, "LAK against r²SCAN": {"on_each_member's_sign": {"agree": 7, "disagree": 0}, "on_each_pair's_order": {"agree": 12, "disagree": 0, "too_close_to_tell": 9}, "mean_difference": 0.0101, "mean_absolute_difference_as_percent_of_the_mean_size": 1.2, "mean_absolute_difference_in_changes_between_members_as_percent_of_their_mean_size": 8.1}, "PBEsol+SOC against r²SCAN": {"on_each_member's_sign": {"agree": 7, "disagree": 0}, "on_each_pair's_order": {"agree": 10, "disagree": 0, "too_close_to_tell": 11}, "mean_difference": 0.0251, "mean_absolute_difference_as_percent_of_the_mean_size": 3.1, "mean_absolute_difference_in_changes_between_members_as_percent_of_their_mean_size": 43.8}}}]}